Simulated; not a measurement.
{"subject": "Diffusion of one Ru adatom on two layers of pseudomorphic Al on Ru(0001)", "series": ["Adatoms on two layers of pseudomorphic Al on Ru(0001), in which the adatom changes", "Ru adatoms on Ru(0001), with a pseudomorphic cap beneath them, in which the cap changes"], "substrate": "The cell has Al₃₂Ru₄₈ and one adatom, in 10.79 × 10.79 Å at 60°, and is 24.0 Å high. It was cut from the hcp crystal (a = 2.697 Å in r²SCAN+rVV10, and r²SCAN+rVV10's c/a of 1.577), with close-packed rows along x, and its lowest 32 atoms are held. The added element's arrangement is a chosen model, begun on the sites that continue the metal's own stacking, and wasn't compared with others, such as mixed, clustered or misfitted ones. The clean slab was relaxed in each semilocal method, also from one random shake, which found nothing lower by over 0.02 eV. No other reconstruction was tried, whatever the real face does.", "method": {"r²SCAN+rVV10": "Plane-wave PAW in the DFT code, with a cutoff of 450 eV (the middle of a smooth one), 3 × 3 k-points centred on Γ, Gaussian smearing of 0.15 eV extrapolated to zero, and a dipole correction. Spin is collinear, with a free moment. Each site and saddle is converged to 0.03 eV/Å on DFT's own forces, and each saddle's DFT curvature along its path is negative or nearly zero, unless a doubt says otherwise. Forces had an SCF tolerance of 1e-6 eV an atom, which is looser than the default. Each energy had the default, and the program's search for lower electronic states.", "PBEsol": "Converged in the same way at its own lattice constant (-0.2%), with a cutoff of 420 eV. Its points began at r²SCAN+rVV10's, and it had no search of its own for other sites or paths.", "RPBE": "Converged in the same way at its own lattice constant (+1.4%), with a cutoff of 420 eV. Its points began at r²SCAN+rVV10's, and it had no search of its own for other sites or paths.", "search": "The learned potential PET-MAD-S v1.6.0 and then PET-OMAD-S v1.0.0, corrected to this case's 19 r²SCAN+rVV10 points, proposed the structures. From 6 unlike places it found 0 sites and traced 0 paths between sites. Exchange with the surface's atoms isn't covered. Every energy here is DFT's, but which sites a saddle joins, and the stability of each point in other directions, rest on that corrected potential.", "left_out": "The energies have no zero-point or thermal part, and no spin–orbit coupling. The cell is neutral, and the surface has no defects but those named."}, "known_errors": ["No measurement on a strained, capped, alloyed or partly covered metal was compared. Against 87 measured barriers on flat faces, mostly of metals, r²SCAN+rVV10's median error is 26% (0.08 eV), more often too high than too low, which misses our mark of 20%. Between cases that share an adatom or a substrate and differ by over 0.1 eV, it has the right order in 169 of 186 pairs, with a mean error of 47% of the mean difference. The measurements have errors too, and those of different laboratories sometimes differ severalfold. On the 67 that all three have, the median errors are 25% in r²SCAN+rVV10, 26% in PBEsol and 19% in RPBE.", "Against 26 measured adsorption energies of metal atoms, nearly all on metals, r²SCAN+rVV10's median error is 26% (0.53 eV; always guessing the measured median gives 15%), and it binds too strongly in 21. That misses our mark of 10%.", "A harder search from other starts, begun on another potential, was made for 24 random cases of this sort. It changed none of 31 barriers by over 0.03 eV, and 2 more had a value in only one of the searches. Rearranged structures are only met by chance, and it met one over 0.1 eV below the usual search's lowest in 1 of those cases. In one its lowest site was 1.6 eV (20%) higher.", "In 15 random cases on flat metals, two more layers with a finer k-mesh and more vacuum changed barriers by a mean of 0.01 eV (2% of their mean size) and at most 0.03 eV, and adsorption energies by a mean of 0.04 eV (1% or less of their mean size) and at most 0.14 eV. In 1 case the larger cell gave no barrier. In one more the two cells' lowest sites were unlike structures, 2.8 eV apart.", "In 11 random cases on flat metals, a wider cell changed barriers by a mean of 0.01 eV (3% of their mean size) and at most 0.07 eV, and adsorption energies by a mean of 0.04 eV (1% of their mean size) and at most 0.11 eV. In one more the two cells' lowest sites were unlike structures, 1.1 eV apart."], "meanings": "An adsorption energy is from the clean slab and the free atom, and is negative where the atom binds. A barrier for hopping is the highest saddle on the lowest route that was found from the adatom's lowest site to a copy of it, less that site's energy. A structure counts as rearranged, and not as a site, if an atom of the slab has left its place, or if the adatom lies over 2 Å below where it would touch the slab from above (by covalent radii).", "not_found": ["r²SCAN+rVV10 has no barrier for hopping in the easiest direction, as the starts that were followed sank or reacted on the learned potential. That is no proof that DFT has no site on the surface.", "The adsorption energy in the rearranged structure isn't given in r²SCAN+rVV10, PBEsol and RPBE, as the whole top layer has slid in that structure, to a stacking that is about 2 eV lower with no adatom."], "clean_surface": {"work_function_eV": {"r²SCAN+rVV10": 4.02, "PBEsol": 3.97, "RPBE": 3.86}}, "free_atom": {"moment_muB": {"r²SCAN+rVV10": 4.0, "PBEsol": 4.0, "RPBE": 4.0}}, "run_times": ["r²SCAN+rVV10 relaxation of a bulk metal in the DFT code (2 atoms): 12 s on 8 vCPUs (AMD EPYC).", "r²SCAN+rVV10 relaxation of a clean slab (80 atoms): 360 s on 16 vCPUs (AMD EPYC).", "search for sites and paths on the learned potential PET-MAD-S v1.6.0 (81 atoms): 707 s on 8 vCPUs (Intel Xeon).", "r²SCAN+rVV10 single points that steer the search in the DFT code, 8 runs (81 atoms): 156 to 737 s each on 16 vCPUs (AMD EPYC, Intel Xeon).", "search for sites and paths on the learned potential PET-OMAD-S v1.0.0, corrected to the DFT points so far, 3 runs (81 atoms): 43 to 454 s each on 8 vCPUs (Intel Xeon).", "r²SCAN+rVV10 points that settle a minimum, and its search for lower states, in the DFT code (81 atoms): 1,985 s on 16 vCPUs (Intel Xeon).", "r²SCAN+rVV10 single point of a clean slab, with the search for lower states, in the DFT code (80 atoms): 517 s on 16 vCPUs (AMD EPYC).", "r²SCAN+rVV10 states of a free atom in the DFT code (1 atoms): 40 s on 8 vCPUs (AMD EPYC).", "PBEsol relaxation of a bulk metal in the DFT code (2 atoms): 8 s on 8 vCPUs (AMD EPYC).", "PBEsol relaxation of a clean slab, 2 runs (80 atoms): 20 to 156 s each on 16 vCPUs (AMD EPYC).", "PBEsol single point of a clean slab, with the search for lower states, in the DFT code (80 atoms): 329 s on 16 vCPUs (AMD EPYC).", "PBEsol states of a free atom in the DFT code (1 atoms): 14 s on 8 vCPUs (AMD EPYC).", "PBEsol points that settle a minimum, and its search for lower states, in the DFT code (81 atoms): 310 s on 16 vCPUs (Intel Xeon 6975P-C).", "RPBE relaxation of a bulk metal in the DFT code (2 atoms): 8 s on 8 vCPUs (AMD EPYC).", "RPBE relaxation of a clean slab, 2 runs (80 atoms): 16 to 174 s each on 16 vCPUs (AMD EPYC).", "RPBE single point of a clean slab, with the search for lower states, in the DFT code (80 atoms): 326 s on 16 vCPUs (AMD EPYC).", "RPBE states of a free atom in the DFT code (1 atoms): 16 s on 8 vCPUs (AMD EPYC).", "RPBE points that settle a minimum, and its search for lower states, in the DFT code (81 atoms): 290 s on 16 vCPUs (AMD EPYC)."]}